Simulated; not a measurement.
{"formula": "SiB3", "space_group": "Imma", "property": "refractive index and optical absorption", "method": {"name": "r²SCAN by independent particles, moved to HSE06's gap, without excitons, local fields, phonons or spin–orbit coupling", "program": "dft", "known_error": "In our tests on 54 crystals with direct gaps over 1.2 eV, it missed the refractive index measured below the gap by 3% on average, while Abbe numbers were about a quarter too high, and absorption near the edge was often only half the measured."}, "notes": ["The onsets share the error of HSE06's gap. In our tests on 150 semiconductors to which it gave 1 to 4 eV, HSE06 missed the measured gap by 0.3 eV on average, and was up to about 1 eV too narrow in ionic ones.", "Coordinates of k are in the reciprocal axes of the conventional cell.", "The remaining notes are on the crystal's structure and ground state.", "The gap in r²SCAN is typically 20 to 30% too narrow, by our tests."], "values": {"refractive_index_at_long_wavelengths": 3.1, "electronic_permittivity": 9.63, "refractive_index_at_589_nm": 3.4, "refractive_index_at_589_nm_by_polarisation": {"along a": 3.71, "along b": 3.45, "along c": 3.01}, "birefringence_at_long_wavelengths": 0.486, "birefringence_at_589_nm": 0.701, "abbe_number": null, "onset_of_direct_absorption_at_1_per_μm_eV": 2.66, "onset_above_band_gap_eV": 0.48, "onset_of_direct_absorption_at_10_per_μm_eV": 2.94, "direct_absorption_at_589_nm_per_μm": 0, "efficiency_of_an_ideal_solar_cell_0.5_μm_thick_by_direct_absorption_percent": 9.0}, "structure": {"cell": {"a": 8.364, "b": 12.555, "c": 6.205}, "sites": [["Si", "8h", 0, 0.1546, 0.0025], ["Si", "8i", 0.2315, 0.25, 0.5637], ["B", "8h", 0, 0.0691, 0.7287], ["B", "8h", 0, 0.0744, 0.2764], ["B", "16j", 0.1107, 0.1126, 0.5027], ["B", "16j", 0.1749, 0.0016, 0.3447]], "relaxed_in": "r²SCAN", "starting_structure": "a calculated one from the Materials Project"}, "ground_state": {"method": "r²SCAN", "program": "dft", "energy_above_hull_meV_per_atom": 0, "magnetic_order": "none"}, "notes_on_the_results": {"notes": ["Every transition is moved up by 0.64 eV, which makes the least direct gap 2.22 eV, as in HSE06. The band gap in HSE06 is 2.18 eV, and without phonons nothing is absorbed between the two.", "The transition across r²SCAN's least direct gap, at a point near k = (0, 0.44, 0), is forbidden or nearly so: its Kane energy 2|p|²/m is under 0.01 eV. The first transition at that point whose mean Kane energy is 1 eV or more lies 0.94 eV higher.", "Direct absorption that is under 1 per μm, but can still matter in a thick piece, begins at the least direct gap of 2.22 eV.", "Some polarisation reaches 1 per μm at 2.64 eV, and at 3.06 eV all of them do, a spread of 0.42 eV. By axis, it is first reached at 2.64 eV along a, 2.64 eV along b and 3.06 eV along c.", "Up to 9 eV, the mean ε₂, smoothed, has peaks of 13 at 4.4 eV and 13 at 5.4 eV.", "The mean index rises by 0.3235 from 656 to 486 nm, for an Abbe number of 7.4, which doesn't count, since the crystal absorbs at or near those wavelengths.", "Sunlight (AM1.5G) offers 11.0 mA/cm² above the band gap of 2.18 eV, of which a film 500 nm thick on a mirror, with no reflection at its front, absorbs 5.2. With only the radiative loss of a perfect absorber with that gap, a film's efficiency would be 9.0%."]}, "run_times": {"this_property": ["HSE06 single point with band energies (32 atoms, 36 k-points, bands at 2 k-points): 52 s on 16 vCPUs (AMD EPYC).", "r²SCAN single point with independent-particle optics, 2 runs (32 atoms, 72 k-points): 20 s (1 k-point for the optics, 42 empty bands) and 8.5 min (79 empty bands) on 4 vCPUs (Intel Xeon).", "Together these used 49 vCPU-minutes."]}}